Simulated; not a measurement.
{"formula": "Y2HfTaN4", "space_group": "P2/m", "property": "Bader charges", "method": {"name": "r²SCAN, with Bader's analysis of the density", "program": "our DFT code", "known_error": "In our tests on over 100 crystals, our DFT code's and VASP's mean charges of an element differed by 0.01 e in the median, and by about 0.3 e at most, in perchlorates, where our DFT code's match a calculation with all the electrons."}, "notes": ["A Bader charge is not an oxidation state: in a salt it's usually smaller, and in an alloy it also counts how the atoms share the space.", "Our own script averages the atoms' charges, and gives any maximum of the density on a bond between two like atoms of a non-metal or metalloid to those atoms.", "Electrons between the atoms, as in an electride, count as an atom's unless the density has a maximum there.", "The values leave out spin–orbit coupling."], "values": {"mean_charges_e": {"Y": 1.77, "Hf": 2.17, "Ta": 2.1, "N": -1.95}, "mean_basin_volumes_Å3": {"Y": 12.7, "Hf": 11.0, "Ta": 11.7, "N": 13.0}}, "structure": {"cell": {"a": 5.651, "b": 3.261, "c": 5.744, "beta": 109.15}, "sites": [["Y", "1a", 0, 0, 0], ["Y", "1e", 0.5, 0.5, 0], ["Hf", "1f", 0, 0.5, 0.5], ["Ta", "1g", 0.5, 0, 0.5], ["N", "2m", 0.2444, 0, 0.7232], ["N", "2n", 0.2623, 0.5, 0.2777]], "relaxed_in": "r²SCAN", "starting_structure": "a calculated one from the Alexandria database"}, "ground_state": {"method": "r²SCAN", "program": "our DFT code", "energy_above_hull_meV_per_atom": 66, "magnetic_order": "none"}, "run_times": {"this_property": ["Our DFT code, r²SCAN single point with Bader charges (8 atoms, 864 k-points): 11 s on 16 vCPUs (AMD EPYC)."]}}